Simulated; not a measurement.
{"formula": "Ti6CO3N2", "space_group": "C2/m", "property": "relaxed structure and formation energy", "method": {"name": "r²SCAN", "program": "dft", "known_error": "On compounds other than oxides and halides in our tests, it missed measured formation enthalpies by 0.06 eV per atom and volumes by 1.6% on average. Its competing phases and elements may have used any of our builds. Put on one zero, their energies agreed within 0.13 meV per atom in nine of ten, but about one magnetic run in fifty ended in another state."}, "notes": ["A learned potential took the relaxation's first steps, and DFT finished it. No distortion of lower symmetry was looked for, except any that an order of spins or orbitals brings, so the crystal may be unstable against one.", "The hull is built from a list of measured and predicted phases of these elements, in the same method. Most of those were relaxed by a learned potential and then loosely by DFT, which in a few left the potential's cell as it was.", "In our tests the cohesive energies of 22 transition metals missed by 0.4 eV per atom on average, and a compound carries its elements' errors in proportion.", "The states at the Fermi level are averaged over about 0.1 eV.", "A label such as Ti1 counts that element's sites, in the structure's order.", "The formation energy is relative to ω-Ti (lower in r²SCAN than its usual form), graphite, O₂ molecules and N₂ molecules.", "Our list of phases has no other structure of this formula, so none was compared."], "values": {"formation_energy_eV_per_atom": -2.215, "energy_above_hull_meV_per_atom": 25, "cohesive_energy_eV_per_atom": 6.7, "band_gap_eV": 0.0, "states_at_fermi_level_per_eV_per_atom": 0.42, "unenhanced_sommerfeld_coefficient_mJ_per_K2_per_mol_of_atoms": 0.99, "density_g_per_cm3": 5.31, "volume_Å3_per_atom": 9.78, "magnetic_order": "none", "dimensions_of_bonding": 3, "is_polar": false, "nearest_neighbours_Å": {"Ti–C": 2.06, "Ti–N": 2.06, "Ti–O": 2.21}, "neighbours": {"Ti1": "1 C at 2.06 Å, 2 N at 2.07 Å and 3 O at 2.22 Å [TiCN₂O₃ octahedron, angles 85 to 94°]", "Ti2": "3 N at 2.06 Å and 3 O (2 at 2.22 and 1 at 2.23 Å) [TiN₃O₃ octahedron, angles 85 to 94°]", "Ti3": "2 C at 2.07 Å, 1 N at 2.07 Å and 3 O at 2.21 Å [TiC₂NO₃ octahedron, angles 86 to 93°]", "C": "6 Ti (2 at 2.06 and 4 at 2.07 Å)", "O1 and O2": "6 Ti at 2.21 to 2.23 Å", "N": "6 Ti (3 at 2.06 and 3 at 2.07 Å)"}, "shortest_distances_of_other_pairs_Å": {"Ti–Ti": 2.81}, "lowest_mixture_of_other_formulas": [{"formula": "Ti6C2ON3", "space_group": "C2/m", "share_of_atoms": 0.5, "formation_energy_eV_per_atom": -1.819, "structure_is_from": "Alexandria"}, {"formula": "TiO", "space_group": "P-62m", "share_of_atoms": 0.417, "formation_energy_eV_per_atom": -2.804, "structure_is_from": "the Materials Project"}, {"formula": "TiN", "space_group": "Fm-3m", "share_of_atoms": 0.083, "formation_energy_eV_per_atom": -1.943, "structure_is_from": "the Materials Project"}], "energy_above_that_mixture_meV_per_atom": 25}, "structure": {"cell": {"a": 13.226, "b": 3.01, "c": 6.073, "beta": 103.87}, "sites": [["Ti", "4i", 0.1602, 0, 0.0968], ["Ti", "4i", 0.1731, 0, 0.5674], ["Ti", "4i", 0.4949, 0, 0.7634], ["C", "2a", 0, 0, 0], ["O", "2c", 0, 0, 0.5], ["O", "4i", 0.3332, 0, 0.168], ["N", "4i", 0.3337, 0, 0.6675]], "relaxed_in": "r²SCAN", "before_relaxation": {"source": "a calculated one from the Alexandria database", "space_group": "C2/m", "cell": {"a": 13.297, "b": 3.037, "c": 6.102, "beta": 104.08}, "sites": [["Ti", "4i", 0.1606, 0, 0.0971], ["Ti", "4i", 0.173, 0, 0.5671], ["Ti", "4i", 0.4949, 0, 0.7634], ["C", "2a", 0, 0, 0], ["O", "2c", 0, 0, 0.5], ["O", "4i", 0.3337, 0, 0.1681], ["N", "4i", 0.3335, 0, 0.6674]]}}, "notes_on_the_results": {"notes": ["Through its 1 C, 3 O and 2 N, Ti1 shares edges with 12 Ti, and corners with 6 Ti (Ti–C/N/O–Ti 180°). Through its 3 O and 3 N, Ti2 shares edges with 12 Ti, and corners with 6 Ti (Ti–N/O–Ti 179 to 180°). Through its 2 C, 3 O and 1 N, Ti3 shares edges with 12 Ti, and corners with 6 Ti (Ti–N/C/O–Ti 179 to 180°).", "No lower state came from starting with parallel or opposed spins."]}, "run_times": {"relaxation_and_ground_state": ["The learned potential PET-MAD, first guess at the structure, which DFT may not use (12 atoms): 14 s on 4 vCPUs (AMD EPYC).", "r²SCAN single point, 2 runs (12 atoms): 10 s (96 k-points, spin-polarised) and 13 s (288 k-points, light settings) on 4 vCPUs (AMD EPYC).", "r²SCAN single point, 10 runs (12 atoms): from 7 s to 13 s (both of those: 288 k-points, spin-polarised, light settings) on 16 vCPUs (AMD EPYC), summing to 1.7 min.", "r²SCAN relaxation, 2 runs (12 atoms, 6 steps): 12 s (288 k-points) and 21 s (756 k-points) on 16 vCPUs (AMD EPYC).", "r²SCAN single point with band energies (12 atoms, 450 k-points, bands at 477 k-points): 15 s on 16 vCPUs (AMD EPYC).", "Together these used 43 vCPU-minutes."]}}